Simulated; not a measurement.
{"formula": "Pd9PtSb2", "space_group": "P4/mmm", "property": "plasma frequency and Fermi velocity", "method": {"name": "r²SCAN", "program": "The DFT code and BoltzTraP2 26.3.1", "known_error": "In our tests on 28 metals, its plasma frequencies missed the measured ones by 13% in the median and were mostly too high, most of all in the magnets Fe and FeSn, at 1.7 and 2.6 times the measured."}, "notes": ["BoltzTraP2 interpolated the bands from 702 irreducible k-points. The sums over the Fermi surface are at 300 K, without spin–orbit coupling. The plasma frequency is Drude's, unscreened. All electrons are taken to have one mean free path λ, which isn't calculated. Correlations that make electrons heavier are left out."], "structure": {"cell": {"a": 3.99, "c": 11.905}, "sites": [["Pd", "1a", 0, 0, 0], ["Pd", "2e", 0, 0.5, 0.5], ["Pd", "2g", 0, 0, 0.3345], ["Pd", "4i", 0, 0.5, 0.1647], ["Pt", "1c", 0.5, 0.5, 0], ["Sb", "2h", 0.5, 0.5, 0.3234]], "relaxed_in": "r²SCAN", "starting_structure": "a calculated one from the Alexandria database"}, "values": {"plasma_frequency_eV": 2.9, "rms_fermi_velocity_1e5_m_per_s": 3.04, "resistivity_times_mean_free_path_1e-16_ohm_m2": 19.9, "lowest_plasma_frequency_eV": 2.78, "highest_plasma_frequency_eV": 3.13, "resistivity_times_mean_free_path_along_best_axis_1e-16_ohm_m2": 17.3, "resistivity_times_mean_free_path_along_worst_axis_1e-16_ohm_m2": 21.5}, "ground_state": {"method": "r²SCAN", "program": "dft", "energy_above_hull_meV_per_atom": 37, "magnetic_order": "none"}, "notes_on_the_results": {"notes": ["The plasma frequency is 2.78 eV in the ab plane and 3.13 along c, with a root mean square of 2.90. On their own k-mesh, these sums have 0.55 states per eV and atom at the Fermi level.", "The resistivity times λ is 21.5 × 10⁻¹⁶ Ω m² in the ab plane and 17.3 along c, with a harmonic mean of 19.9."]}, "run_times": {"this_property": ["r²SCAN single point with band energies (12 atoms, 256 k-points, bands at 50 k-points): 27 s on 4 vCPUs (Intel Xeon).", "r²SCAN single point with band energies, 6 runs (12 atoms, 256 k-points): from 14 s to 28 s (both of those: bands at 320 k-points) on 16 vCPUs, summing to 2.0 min.", "BoltzTraP2, band interpolation and Boltzmann transport, 4 runs (12 atoms, 11 bands): from 3 s (50 irreducible k-points) to 6 s (702 irreducible k-points) on 4 vCPUs (Intel Xeon), summing to 16 s.", "Together these used 34 vCPU-minutes."]}}